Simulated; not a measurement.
{"formula": "K2PdF8", "space_group": "C2/m", "property": "relaxed structure and formation energy", "method": {"name": "r²SCAN", "program": "dft", "known_error": "On oxides and halides in our tests, it missed measured formation enthalpies by 0.07 eV per atom and volumes by 1% on average. Its competing phases and elements may have used any of our builds. Put on one zero, their energies agreed within 0.13 meV per atom in nine of ten, but about one magnetic run in fifty ended in another state."}, "notes": ["DFT took every step of the relaxation. No distortion of lower symmetry was looked for, except any that an order of spins or orbitals brings, so the crystal may be unstable against one.", "The hull is built from a list of measured and predicted phases of these elements, in the same method. Most of those were relaxed by a learned potential and then loosely by DFT, which in a few left the potential's cell as it was.", "In our tests the cohesive energies of 22 transition metals missed by 0.4 eV per atom on average, and a compound carries its elements' errors in proportion.", "The states at the Fermi level are averaged over about 0.1 eV.", "A label such as F1 counts that element's sites, in the structure's order.", "The formation energy is relative to bcc K, fcc Pd (ferromagnetic in r²SCAN, unlike the real metal; the moments lower that metal by about 10 meV per Pd atom) and F₂ molecules.", "Our list of phases has no other structure of this formula, so none was compared.", "Without a U, r²SCAN can turn an insulating oxide or halide with moments into a metal.", "r²SCAN can give a metal moments that are too large, or that the real one lacks, and can choose the wrong order."], "caution": "Some of these results are doubtful; see the notes after them.", "values": {"formation_energy_eV_per_atom": -1.82, "energy_above_hull_meV_per_atom": 99, "cohesive_energy_eV_per_atom": 2.99, "band_gap_eV": 0.0, "states_at_fermi_level_per_eV_per_atom": 0.8, "unenhanced_sommerfeld_coefficient_mJ_per_K2_per_mol_of_atoms": 1.89, "density_g_per_cm3": 2.88, "volume_Å3_per_atom": 17.65, "magnetic_order": "antiferromagnetic", "kind_of_order_is_decided_in_this_method": false, "net_moment_μB_per_formula_unit": 0.0, "dimensions_of_bonding": 3, "is_polar": false, "nearest_neighbours_Å": {"Pd–F": 1.86, "F–F": 1.92, "K–F": 2.64}, "neighbours": {"K": "8 F at 2.64 to 2.76 Å", "Pd": "6 F (2 at 1.86 and 4 at 1.89 Å) [PdF₆ octahedron]", "F1": "1 Pd at 1.86 Å and 1 K at 2.66 Å", "F2": "1 F at 1.92 Å and 3 K (1 at 2.64, 1 at 2.67 and 1 at 2.73 Å)", "F3": "1 Pd at 1.89 Å and 2 K at 2.69 and 2.76 Å"}, "shortest_distances_of_other_pairs_Å": {"K–Pd": 3.78, "K–K": 3.79}, "lowest_mixture_of_other_formulas": [{"formula": "K2PdF6", "space_group": "P-3m1", "share_of_atoms": 0.818, "formation_energy_eV_per_atom": -2.335, "structure_is_from": "the Materials Project"}, {"formula": "F2", "space_group": "C2/c", "share_of_atoms": 0.182, "formation_energy_eV_per_atom": -0.048, "structure_is_from": "the Materials Project"}], "energy_above_that_mixture_meV_per_atom": 99, "lower_form_from_a_second_start": {"space_group": "C2/m", "cell": {"a": 12.316, "b": 5.838, "c": 6.576, "beta": 131.39}, "sites": [["K", "4i", 0.2571, 0, 0.7607], ["Pd", "2a", 0, 0, 0], ["F", "4i", 0.1693, 0, 1.0398], ["F", "4i", 0.4239, 0, 0.3927], ["F", "8j", 0.0831, 0.2302, 0.2737]]}}, "structure": {"cell": {"a": 10.989, "b": 7.882, "c": 4.928, "beta": 114.51}, "sites": [["K", "4i", 0.3248, 0, 0.6925], ["Pd", "2a", 0, 0, 0], ["F", "4i", 0.0992, 0, 0.7716], ["F", "4i", 0.4313, 0, 0.3003], ["F", "8j", 0.1163, 0.1676, 0.249]], "relaxed_in": "r²SCAN", "before_relaxation": {"source": "a calculated one from the Alexandria database", "space_group": "C2/m", "cell": {"a": 11.14, "b": 8.006, "c": 5.117, "beta": 114.71}, "sites": [["K", "4i", 0.3229, 0, 0.6903], ["Pd", "2a", 0, 0, 0], ["F", "4i", 0.1022, 0, 0.7803], ["F", "4i", 0.4316, 0, 0.3046], ["F", "8j", 0.1166, 0.1687, 0.2469]]}}, "notes_on_the_results": {"notes": ["A second start reached a lower form with another magnetic state, so the kind of order isn't decided.", "Started from a learned potential's guess instead, DFT relaxes the crystal into another form, with space group C2/m and 16.12 Å³ per atom, which is 74 meV per atom lower, and which the energy above the hull doesn't count. That form has no moments.", "Neighbours in that form: K has 8 F at 2.64 to 3.19 Å [4 more F at 3.40 to 3.47 Å]. Pd has 6 F (4 at 1.91 and 2 at 1.92 Å) [PdF₆ octahedron]. F1 has 1 Pd at 1.92 Å and 3 K (1 at 2.68 and 2 at 3.08 Å). F2 has 1 F at 1.42 Å and 1 K at 3.19 Å. F3 has 1 Pd at 1.91 Å and 2 K at 2.64 and 2.75 Å. The shortest K–Pd distance is 3.70 Å.", "The other values and the later notes are of the crystal, and not of that form.", "Any gap is under 0.05 eV. Its Fermi level lies about 0.2 eV below a gap of about 2.2 eV, with 2 holes between them for every 22 atoms."]}, "run_times": {"relaxation_and_ground_state": ["The learned potential PET-MAD, first guess at the structure, which DFT may not use (11 atoms): 14 s on 4 vCPUs (AMD EPYC).", "r²SCAN single point, 6 runs (11 atoms): from 11 s (96 k-points, light settings) to 1.7 min (126 k-points, spin-polarised, light settings) on 4 vCPUs (Intel Xeon), summing to 4.1 min.", "r²SCAN single point, 9 runs (spin-polarised): from 12 s (22 atoms, 63 k-points, light settings) to 56 s (22 atoms, 270 k-points) on 16 vCPUs (Intel Xeon), summing to 4.5 min.", "r²SCAN relaxation (11 atoms, 48 k-points, 7 steps): 16 s on 4 vCPUs (Intel Xeon).", "r²SCAN relaxation, 3 runs (11 atoms): from 14 s (90 k-points, spin-polarised, 5 steps) to 16 s (245 k-points, 2 steps) on 16 vCPUs, summing to 44 s.", "r²SCAN single point with band energies (22 atoms, 270 k-points, bands at 197 k-points, spin-polarised): 68 s on 16 vCPUs (Intel Xeon).", "Together these used 2.0 vCPU-hours."]}}